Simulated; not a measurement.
{"formula": "Rb3PO3S", "space_group": "R3c", "property": "effective masses", "method": {"name": "r²SCAN without spin–orbit coupling or phonons, as the bare bands' conductivity masses, averaged over each edge's carriers at 300 K", "program": "The DFT code and BoltzTraP2 26.3.1", "known_error": "We have no test on bands as narrow as its holes', whose masses depend strongly on the functional, and whose real carriers often hop as small polarons, while in our tests the electrons' masses of 12 semiconductors were 8% off HSE06's."}, "notes": ["A carrier's mass is the harmonic mean over directions.", "The distance to the next band is the least at one k-point, among the states within 0.1 eV of the edge.", "The remaining notes are on the crystal's structure and ground state.", "The gap in r²SCAN is typically 20 to 30% too narrow, by our tests."], "values": {"electron_mass_mₑ": 0.44, "electron_masses_by_direction_mₑ": {"in the ab plane": 0.47, "along c": 0.39}, "electron_density_of_states_mass_mₑ": 0.44, "effective_density_of_conduction_states_at_300_K_per_cm3": 7.3e+18, "conduction_bottom_at": "Γ", "distance_to_the_next_conduction_band_eV": 0.95, "hole_mass_mₑ": 19, "hole_masses_by_direction_mₑ": {"in the ab plane": 15, "along c": 40}, "hole_density_of_states_mass_mₑ": 20, "effective_density_of_valence_states_at_300_K_per_cm3": 2.2e+21, "valence_top_at": "Γ", "distance_to_the_next_valence_band_eV": 0.0}, "structure": {"cell": {"a": 9.686, "c": 13.664}, "sites": [["Rb", "18b", 0.0007, 0.3077, 0], ["P", "6a", 0, 0, 0.2892], ["O", "18b", 0.0094, 0.1559, 0.8225], ["S", "6a", 0, 0, 0.1338]], "relaxed_in": "r²SCAN", "starting_structure": "a calculated one, made by putting other elements into a structure from the Materials Project or the Crystallography Open Database and relaxing it with the learned potential PET-OMat"}, "ground_state": {"method": "r²SCAN", "program": "dft", "energy_above_hull_meV_per_atom": 22, "magnetic_order": "none"}, "notes_on_the_results": {"notes": ["Two bands meet at the valence top, to within 5 meV.", "The remaining notes are on the crystal's structure and ground state.", "The crystal lies 22 meV per atom above another structure of this formula, one built by analogy with a form of K₃PO₃S, in space group P2_1/m."]}, "run_times": {"this_property": ["r²SCAN single point with band energies (16 atoms, 32 k-points, bands at 26 k-points): 43 s on 4 vCPUs (Intel Xeon).", "r²SCAN single point with band energies, 4 runs (16 atoms, 32 k-points): from 14 s (bands at 103 k-points) to 40 s (bands at 320 k-points) on 16 vCPUs, summing to 1.9 min.", "BoltzTraP2, band interpolation and Boltzmann transport (16 atoms, 5 bands, 156 irreducible k-points): 3 s on 4 vCPUs (AMD EPYC).", "Together these used 33 vCPU-minutes."]}}